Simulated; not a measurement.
{"formula": "Sc9MgIn2", "space_group": "P4/mmm", "property": "electric field gradients and quadrupole couplings", "method": {"name": "r²SCAN", "program": "dft", "known_error": "In our tests on 74 crystals, none a known magnet or with a U, 83 quadrupole couplings lay typically 10% from the measured ones, but small ones can be far off, and in four salts with nearly degenerate d orbitals Fe's Mössbauer splittings were mostly 1.6 to 3 times too large."}, "notes": ["The gradients are for atoms at rest. Vzz is the tensor's principal value of largest size. A coupling is the size of eQVzz/h, for the isotope's tabulated quadrupole moment Q (Stone, IAEA, INDC(NDS)-0833, 2021). A site's number counts its element's sites in the structure's order.", "Spin–orbit coupling is left out, which can move the gradients at and beside In. In our tests it moved some heavy elements' by next to nothing, and Bi's in Bi₂Se₃ by over half.", "The gradients are those of the magnetic state, whose order, uneven filling of the orbitals or slight distortion can give a site a gradient or an asymmetry that the structure's symmetry forbids. Where it makes a site's atoms differ, the largest is given. An NQR line leaves out the hyperfine field of that order, which would split it.", "The remaining notes are on the crystal's structure and ground state.", "r²SCAN can give a metal moments that are too large, or that the real one lacks, and can choose the wrong order."], "caution": "Some of these results are doubtful; see the notes after them.", "values": {"sites": {"Sc1": {"Vzz_1e21_V_per_m2": -0.92, "asymmetry": 0.0, "isotope": "45Sc", "quadrupole_coupling_size_MHz": 4.89, "highest_NQR_line_MHz": 1.05}, "Sc2": {"Vzz_1e21_V_per_m2": -1.58, "asymmetry": 0.15, "isotope": "45Sc", "quadrupole_coupling_size_MHz": 8.38, "highest_NQR_line_MHz": 1.79}, "Sc3": {"Vzz_1e21_V_per_m2": -1.38, "asymmetry": 0.0, "isotope": "45Sc", "quadrupole_coupling_size_MHz": 7.32, "highest_NQR_line_MHz": 1.57}, "Sc4": {"Vzz_1e21_V_per_m2": -1.07, "asymmetry": 0.35, "isotope": "45Sc", "quadrupole_coupling_size_MHz": 5.67, "highest_NQR_line_MHz": 1.2}, "Mg": {"Vzz_1e21_V_per_m2": -0.46, "asymmetry": 0.0, "isotope": "25Mg", "quadrupole_coupling_size_MHz": 2.2, "highest_NQR_line_MHz": 0.66}, "In": {"Vzz_1e21_V_per_m2": 0.83, "asymmetry": 0.0, "Vzz_axis": "along c", "isotope": "115In", "quadrupole_coupling_size_MHz": 15.4, "highest_NQR_line_MHz": 2.57}}}, "structure": {"cell": {"a": 4.538, "c": 13.732}, "sites": [["Sc", "1a", 0, 0, 0], ["Sc", "2e", 0, 0.5, 0.5], ["Sc", "2g", 0, 0, 0.3364], ["Sc", "4i", 0, 0.5, 0.1715], ["Mg", "1c", 0.5, 0.5, 0], ["In", "2h", 0.5, 0.5, 0.335]], "relaxed_in": "r²SCAN", "starting_structure": "a calculated one from the Alexandria database"}, "ground_state": {"method": "r²SCAN", "program": "dft", "energy_above_hull_meV_per_atom": 33, "magnetic_order": "ferromagnetic"}, "notes_on_the_results": {"notes": ["By Löwdin's projections, In's p orbital along the axis of Vzz holds 1.03 electrons, and the two across it 1.03 each on average. These counts move charge from anions to cations, so they compare only between sites with like neighbours, and to about 0.03 electron. In our tests an imbalance of under 0.2 electron followed the gradient poorly.", "At Sc1, Sc2, Sc3, Sc4 and Mg, a coarser mesh of k-points may change the gradient by up to a quarter, or by 0.04 × 10²¹ V/m² where it is small."]}, "run_times": {"this_property": ["r²SCAN single point with electric field gradients, 2 runs (12 atoms, spin-polarised): 31 s (324 k-points) and 47 s (726 k-points) on 16 vCPUs (AMD EPYC).", "r²SCAN single point (12 atoms, 324 k-points, spin-polarised): 43 s on 16 vCPUs (AMD EPYC).", "Together these used 32 vCPU-minutes."]}}